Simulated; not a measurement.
{"formula": "ScZrGa4", "space_group": "Immm", "property": "relaxed structure and formation energy", "method": {"name": "r²SCAN", "program": "dft", "known_error": "On alloys and other crystals with few anions or none in our tests, it missed measured formation enthalpies by 0.05 eV per atom and volumes by 1.5% on average. Its competing phases and elements may have used any of our builds. Put on one zero, their energies agreed within 0.13 meV per atom in nine of ten, but about one magnetic run in fifty ended in another state."}, "notes": ["A learned potential took the relaxation's first steps, and DFT finished it. No distortion of lower symmetry was looked for, except any that an order of spins or orbitals brings, so the crystal may be unstable against one.", "The hull is built from a list of measured and predicted phases of these elements, in the same method. Most of those were relaxed by a learned potential and then loosely by DFT, which in a few left the potential's cell as it was.", "In our tests the cohesive energies of 22 transition metals missed by 0.4 eV per atom on average, and a compound carries its elements' errors in proportion.", "The states at the Fermi level are averaged over about 0.1 eV.", "The formation energy is relative to hcp Sc (ferromagnetic in r²SCAN, unlike the real metal; the moments lower that metal by about 40 meV per Sc atom), ω-Zr (lower in r²SCAN than its usual form) and α-Ga."], "structure": {"cell": {"a": 4.234, "b": 6.723, "c": 7.353}, "sites": [["Sc", "2a", 0, 0, 0], ["Zr", "2d", 0.5, 0, 0.5], ["Ga", "8l", 0, 0.2554, 0.3338]], "relaxed_in": "r²SCAN", "before_relaxation": {"source": "a calculated one from the Alexandria database", "space_group": "Immm", "cell": {"a": 4.315, "b": 6.581, "c": 7.505}, "sites": [["Sc", "2a", 0, 0, 0], ["Zr", "2d", 0.5, 0, 0.5], ["Ga", "8l", 0, 0.256, 0.3339]]}}, "values": {"formation_energy_eV_per_atom": -0.576, "energy_above_hull_meV_per_atom": 57, "cohesive_energy_eV_per_atom": 4.09, "band_gap_eV": 0.0, "states_at_fermi_level_per_eV_per_atom": 0.3, "unenhanced_sommerfeld_coefficient_mJ_per_K2_per_mol_of_atoms": 0.71, "density_g_per_cm3": 6.59, "volume_Å3_per_atom": 17.44, "magnetic_order": "none", "dimensions_of_bonding": 3, "is_polar": false, "nearest_neighbours_Å": {"Ga–Ga": 2.44, "Sc–Ga": 2.95, "Zr–Ga": 2.95}, "neighbours": {"Sc": "12 Ga (8 at 2.95 and 4 at 3.00 Å) and 2 Zr at 3.36 Å", "Zr": "12 Ga (4 at 2.95 and 8 at 2.99 Å) and 2 Sc at 3.36 Å", "Ga": "3 Ga (1 at 2.44 and 2 at 2.45 Å), 3 Sc (2 at 2.95 and 1 at 3.00 Å) and 3 Zr (1 at 2.95 and 2 at 2.99 Å)"}, "lowest_mixture_of_other_formulas": [{"formula": "ScGa2", "space_group": "Imma", "share_of_atoms": 0.5, "formation_energy_eV_per_atom": -0.624, "structure_is_from": "the Materials Project"}, {"formula": "ZrGa2", "space_group": "Imma", "share_of_atoms": 0.5, "formation_energy_eV_per_atom": -0.642, "structure_is_from": "our own calculations"}], "energy_above_that_mixture_meV_per_atom": 57}, "notes_on_the_results": {"notes": ["Another structure of this formula, one built by analogy with a form of ScZrB₄, in space group Imm2, lies 56 meV per atom below the crystal. That structure has a formation energy of −0.632 eV per atom and 17.5 Å³ per atom, and is listed with 6 atoms in its primitive cell. On its own mesh of k-points, that structure's gap is zero in r²SCAN.", "The ZrGa₂ in the mixture lies 26 meV per atom below a measured form, which is in space group Cmmm (COD 1522709).", "No lower state came from starting with parallel or opposed spins."]}, "run_times": {"relaxation_and_ground_state": ["The learned potential PET-MAD, first guess at the structure, which DFT may not use (6 atoms): 13 s on 4 vCPUs (AMD EPYC).", "r²SCAN single point, 8 runs: from 6 s (6 atoms, 96 k-points, spin-polarised) to 21 s (12 atoms, 160 k-points, spin-polarised, light settings) on 4 vCPUs, summing to 97 s.", "r²SCAN single point, 3 runs (12 atoms, spin-polarised, light settings): from 6 s (192 k-points) to 8 s (160 k-points) on 16 vCPUs (AMD EPYC), summing to 21 s.", "r²SCAN relaxation (6 atoms, 360 k-points, 8 steps): 24 s on 4 vCPUs (AMD EPYC).", "r²SCAN relaxation (6 atoms, 864 k-points, 5 steps): 12 s on 16 vCPUs (AMD EPYC).", "r²SCAN single point with band energies (6 atoms, 500 k-points, bands at 356 k-points): 7 s on 16 vCPUs (AMD EPYC).", "Together these used 20 vCPU-minutes."]}}